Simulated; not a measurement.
{"material": "CaHfO₃/PbHf₀.₂₅Sn₀.₇₅O₃ on CaHfO₃(001)", "family": "junctions of perovskite oxides", "design": {"substrate": "CaHfO3", "face": "001", "first": "CaHfO3", "second": "PbHf0.25Sn0.75O3"}, "junction": "CaHfO₃/PbHf₀.₂₅Sn₀.₇₅O₃ on CaHfO₃(001)", "structure": "perovskite", "substrate": "CaHfO₃", "face": "(001)", "method": {"program": "dft", "version": "0.2.0 for most permittivities and relaxations of superlattices", "settings": "PAW at 520 eV. Each layer is relaxed in r²SCAN as a strained bulk crystal. Its band edges are those of a dielectric-dependent hybrid, which is PBE0 with its share of exact exchange set once to the inverse of the layer's electronic permittivity in r²SCAN. r²SCAN adds the shifts from a finer k-mesh and from spin–orbit coupling. The potentials at the atoms of an r²SCAN superlattice line up the two layers, whose middles are held while the interfaces relax, and the barriers are the mean of its two interfaces'."}, "check_against_measurements": {"summary": "The barrier for holes was compared with five measured junctions (Schafranek et al., 2011; Treske et al., 2015; Baniecki et al., 2017; Kim et al., 2019; Hoffmann et al., 2026), which are too few for a verdict. Two of the five are photoemission values that their authors think 0.3 and 0.4 eV too small, and two more junctions were left out since laboratories disagree. Its mean error was 0.58 eV in a value, more than the measured values' mean size of 0.34 eV, and 0.43 eV in a change between two junctions, which beats predicting no change (0.73 eV) only through one of the five. Two barriers calculated as 1.1 eV were measured as 0.16 and 0.30 eV, and one calculated as −0.54 eV as 0.15 eV. HSE06, which hadn't been chosen beforehand, did better on the same five, with 0.37 eV in a value and 0.16 eV in a change. The barrier for electrons did worse than predicting no change, with a mean error of 1.2 eV on six junctions, whose values were derived from valence offsets and gaps, or from tunnelling fits that their authors call underestimates (Kim et al., 2017 and 2019; Cho et al., 2021). Alloys and the gaps are unchecked.", "properties": {"barrier for holes": {"bar": "missed, with too few cases, an error in a change of 0.43 eV, against a bar of 0.35 and 0.73 for predicting no change, and an error in a value of 0.58 eV, against a bar of 0.17", "least_change_taken_as_resolved": "0.75 eV"}}, "failed": {"barrier for electrons": "an error in a change of 0.83 eV, against a bar of 0.13 and 0.27 for predicting no change"}}, "warnings": "An alloy is one small ordered cell, the interfaces are undoped, and the atoms don't vibrate. Whether a layer could be grown, or would relax its strain, separate or take another structure, is untested. Each bulk layer keeps a centre of inversion, so a ferroelectric is calculated unpolarised. The superlattice's free planes can polarise. In five junctions with a titanate, barring their moves in the plane changed the r²SCAN line-up by up to 0.05 eV. Relaxed in the DFT code's r²SCAN, eleven alloys' lattice constants lay from 0.1% below to 0.8% above the interpolated ones, so an alloy's strains can be out by that much. Two B cations in equal amounts are in rock-salt order, whose gap may be far from a random alloy's. The layers share an AO plane at one interface and a BO₂ plane at the other, and the barriers are the mean of the two. Those planes leave no charge even where the cations' valences differ, so any electron gas is left out.", "definitions": "The barrier for electrons is the second layer's conduction edge less the first's, and that for holes is the first's valence edge less the second's. Of the four methods, the last is the result, and the only one that the check against measurements speaks of. The substrate only sets the lattice in the plane. Strain is positive under tension, against a lattice that in an alloy is interpolated linearly between calculated ones.", "barriers_from_the_first_layer_into_the_second_eV": {"r²SCAN": {"electrons": -1.69, "holes": -0.352}, "HSE06": {"electrons": -1.976, "holes": -0.589}, "dielectric-dependent hybrid": {"electrons": -2.17, "holes": -0.916}, "that hybrid with spin–orbit coupling": {"electrons": -2.482, "holes": -0.868}}, "calculated_alignment": "straddling (type I)", "layers": [{"material": "CaHfO₃", "is_an_ordered_model_of_an_alloy": false, "strains_along_the_cell_vectors_in_the_plane_percent": [0.0, 0.0], "principal_strains_in_the_plane_percent": [0.0, 0.0], "strain_along_the_growth_percent": -0.04, "mean_bonds_A": {"Hf–O": 2.082}, "mean_B_O_B_angles_degrees": {"in the plane": 147.2, "across the plane": 145.7}, "electronic_permittivity_r2scan": 4.09, "share_of_exact_exchange": 0.245, "orbitals_of_the_edges_r2scan": {"valence": {"O 2p": 0.982, "Hf 5p": 0.007, "Hf 4f": 0.009}, "conduction": {"O 2p": 0.034, "Hf 5d": 0.966}}, "gap_eV": {"r²SCAN": 4.946, "HSE06": 6.06, "dielectric-dependent hybrid": 6.765, "that hybrid with spin–orbit coupling": 6.698}, "structure_before_relaxing_A": {"symbols": ["O", "O", "O", "O", "O", "O", "O", "O", "O", "O", "O", "O", "Hf", "Hf", "Hf", "Hf", "Ca", "Ca", "Ca", "Ca"], "cell": [[5.641, 0.0, 0.0], [0.0, 5.641, 0.0], [0.0, 0.0, 7.977]], "positions": [[1.269225, 1.551275, -0.199439], [4.089725, 1.269225, 0.199439], [1.551275, 4.371775, -0.199439], [4.371775, 4.089725, 0.199439], [0.28203, 0.0, 1.99425], [2.53847, 2.8205, 1.99425], [1.269225, 1.551275, 4.187939], [4.089725, 1.269225, 3.789061], [1.551275, 4.371775, 4.187939], [4.371775, 4.089725, 3.789061], [-0.28203, 0.0, 5.98275], [3.10253, 2.8205, 5.98275], [0.0, 0.0, 0.0], [2.8205, 2.8205, 0.0], [0.0, 0.0, 3.9885], [2.8205, 2.8205, 3.9885], [2.8205, 0.0, 1.99425], [0.0, 2.8205, 1.99425], [2.8205, 0.0, 5.98275], [0.0, 2.8205, 5.98275]]}, "structure_after_relaxing_A": {"symbols": ["O", "O", "O", "O", "O", "O", "O", "O", "O", "O", "O", "O", "Hf", "Hf", "Hf", "Hf", "Ca", "Ca", "Ca", "Ca"], "cell": [[5.641, 0.0, 0.0], [0.0, 5.641, 0.0], [0.0, 0.0, 7.97383]], "positions": [[1.128593, 1.690148, 7.54097], [3.949093, 1.130352, 0.43286], [1.691907, 4.510648, 7.54097], [4.512407, 3.950852, 0.43286], [0.578822, 0.209228, 1.993457], [2.241678, 3.029728, 1.993457], [1.128593, 1.690148, 4.419775], [3.949093, 1.130352, 3.554055], [1.691907, 4.510648, 4.419775], [4.512407, 3.950852, 3.554055], [5.062178, -0.209228, 5.980372], [3.399322, 2.611272, 5.980372], [0.0, 0.0, -0.0], [2.8205, 2.8205, -0.0], [0.0, 0.0, 3.986915], [2.8205, 2.8205, 3.986915], [2.877977, -0.253502, 1.993457], [-0.057477, 2.566998, 1.993457], [2.763023, 0.253502, 5.980372], [0.057477, 3.074002, 5.980372]]}}, {"material": "PbHf₀.₂₅Sn₀.₇₅O₃", "is_an_ordered_model_of_an_alloy": true, "strains_along_the_cell_vectors_in_the_plane_percent": [-2.29, -2.29], "principal_strains_in_the_plane_percent": [-2.29, -2.29], "strain_along_the_growth_percent": 2.5, "mean_bonds_A": {"Hf–O": 2.068, "Sn–O": 2.055}, "mean_B_O_B_angles_degrees": {"in the plane": 157.1, "across the plane": 167.1}, "electronic_permittivity_r2scan": 5.58, "share_of_exact_exchange": 0.179, "orbitals_of_the_edges_r2scan": {"valence": {"O 2s": 0.007, "O 2p": 0.704, "Sn 5p": 0.009, "Pb 6s": 0.269, "Pb 6p": 0.01}, "conduction": {"O 2s": 0.136, "O 2p": 0.057, "Hf 5d": 0.013, "Pb 6p": 0.79}}, "gap_eV": {"r²SCAN": 2.903, "HSE06": 3.494, "dielectric-dependent hybrid": 3.679, "that hybrid with spin–orbit coupling": 3.348}, "structure_before_relaxing_A": {"symbols": ["O", "O", "O", "O", "O", "O", "O", "O", "O", "O", "O", "O", "Hf", "Sn", "Sn", "Sn", "Pb", "Pb", "Pb", "Pb"], "cell": [[5.641, 0.0, 0.0], [0.0, 5.641, 0.0], [0.0, 0.0, 8.278092]], "positions": [[1.269225, 1.551275, -0.206959], [4.089725, 1.269225, 0.206959], [1.551275, 4.371775, -0.206959], [4.371775, 4.089725, 0.206959], [0.282041, 0.0, 2.069523], [2.538459, 2.8205, 2.069523], [1.551275, 1.269225, 4.346005], [4.371775, 1.551275, 3.932087], [1.269225, 4.089725, 4.346005], [4.089725, 4.371775, 3.932087], [-0.282041, 0.0, 6.208569], [3.102541, 2.8205, 6.208569], [0.0, 0.0, 0.0], [2.8205, 2.8205, 0.0], [0.0, 0.0, 4.139046], [2.8205, 2.8205, 4.139046], [2.8205, 0.0, 2.069523], [0.0, 2.8205, 2.069523], [2.8205, 0.0, 6.208569], [0.0, 2.8205, 6.208569]]}, "structure_after_relaxing_A": {"symbols": ["O", "O", "O", "O", "O", "O", "O", "O", "O", "O", "O", "O", "Hf", "Sn", "Sn", "Sn", "Pb", "Pb", "Pb", "Pb"], "cell": [[5.641, 0.0, 0.0], [0.0, 5.641, 0.0], [0.040599, -0.045459, 8.367865]], "positions": [[1.206215, 1.626939, 8.216746], [3.957048, 1.155677, 0.001822], [1.724551, 4.439864, 8.366043], [4.475383, 3.968602, 0.151119], [0.161278, 0.131026, 2.106593], [2.642789, 2.623687, 2.106963], [1.716699, 1.10309, 4.345197], [4.547347, 1.685094, 4.180056], [1.134252, 3.910447, 4.187808], [3.964899, 4.492451, 4.022668], [5.52032, -0.176485, 6.261271], [3.038809, 2.971854, 6.260902], [0.0, -0.0, 0.0], [2.8205, 2.8205, 0.0], [0.020299, -0.02273, 4.183932], [2.840799, 2.79777, 4.183932], [2.781587, 0.053671, 2.081282], [0.069122, 2.770704, 2.120871], [2.900011, -0.099131, 6.286583], [-0.028524, 2.824837, 6.246994]]}}], "superlattice": {"thicknesses_A": {"CaHfO₃": 21.9, "PbHf₀.₂₅Sn₀.₇₅O₃": 27.2}, "atoms_held": [1, 3, 6, 8, 11, 14, 17, 20, 23, 26, 29, 31, 34, 36, 39, 42, 45, 48, 51, 53, 56, 59, 63, 66, 70, 73, 76, 79, 82, 85, 89, 92, 95, 98, 102, 105, 108, 111, 115, 118], "structure_before_relaxing_A": {"symbols": ["O", "O", "O", "O", "O", "O", "O", "O", "O", "O", "O", "O", "O", "O", "O", "O", "O", "O", "O", "O", "O", "O", "O", "O", "O", "O", "O", "O", "O", "O", "O", "O", "O", "Hf", "Hf", "Hf", "Hf", "Hf", "Hf", "Hf", "Hf", "Hf", "Hf", "Hf", "Ca", "Ca", "Ca", "Ca", "Ca", "Ca", "Ca", "Ca", "Ca", "Ca", "Ca", "O", "O", "O", "O", "O", "O", "O", "O", "O", "O", "O", "O", "O", "O", "O", "O", "O", "O", "O", "O", "O", "O", "O", "O", "O", "O", "O", "O", "O", "O", "O", "O", "O", "O", "O", "O", "O", "O", "O", "Hf", "Hf", "Hf", "Sn", "Sn", "Sn", "Sn", "Sn", "Sn", "Sn", "Sn", "Sn", "Sn", "Pb", "Pb", "Pb", "Pb", "Pb", "Pb", "Pb", "Pb", "Pb", "Pb", "Pb", "Pb", "Pb"], "cell": [[5.641, 0.0, 0.0], [0.0, 5.641, 0.0], [0.131947, -0.147742, 49.123594]], "positions": [[1.26054, 1.542406, 48.690734], [1.128593, 1.690148, 7.54097], [1.128593, 1.690148, 15.5148], [3.949093, 1.130352, 8.40669], [3.949093, 1.130352, 16.38052], [1.823854, 4.362906, 48.690734], [1.691907, 4.510648, 7.54097], [1.691907, 4.510648, 15.5148], [4.512407, 3.950852, 8.40669], [4.512407, 3.950852, 16.38052], [0.578822, 0.209228, 1.993457], [0.578822, 0.209228, 9.967287], [0.578822, 0.209228, 17.941117], [2.241678, 3.029728, 1.993457], [2.241678, 3.029728, 9.967287], [2.241678, 3.029728, 17.941117], [1.128593, 1.690148, 4.419775], [1.128593, 1.690148, 12.393605], [1.128593, 1.690148, 20.367435], [3.949093, 1.130352, 3.554055], [3.949093, 1.130352, 11.527885], [3.949093, 1.130352, 19.501715], [1.691907, 4.510648, 4.419775], [1.691907, 4.510648, 12.393605], [1.691907, 4.510648, 20.367435], [4.512407, 3.950852, 3.554055], [4.512407, 3.950852, 11.527885], [4.512407, 3.950852, 19.501715], [5.062178, 5.431772, 5.980372], [5.062178, 5.431772, 13.954202], [3.399322, 2.611272, 5.980372], [3.399322, 2.611272, 13.954202], [3.399322, 2.611272, 21.928032], [0.0, 0.0, 0.0], [5.641, 0.0, 7.97383], [5.641, 0.0, 15.94766], [2.8205, 2.8205, 7.97383], [2.8205, 2.8205, 15.94766], [5.641, 0.0, 3.986915], [5.641, 0.0, 11.960745], [5.641, 0.0, 19.934575], [2.8205, 2.8205, 3.986915], [2.8205, 2.8205, 11.960745], [2.8205, 2.8205, 19.934575], [2.877977, 5.387498, 1.993457], [2.877977, 5.387498, 9.967287], [2.877977, 5.387498, 17.941117], [5.583523, 2.566998, 1.993457], [5.583523, 2.566998, 9.967287], [5.583523, 2.566998, 17.941117], [2.763023, 0.253502, 5.980372], [2.763023, 0.253502, 13.954202], [0.057477, 3.074002, 5.980372], [0.057477, 3.074002, 13.954202], [5.698477, 3.074002, 21.928032], [1.175766, 1.661033, 23.86888], [1.216365, 1.615574, 32.236745], [1.256964, 1.570115, 40.60461], [3.967198, 1.144312, 24.021821], [4.007797, 1.098853, 32.389686], [4.048396, 1.053394, 40.757551], [3.957048, 1.155677, 0.001822], [1.694102, 4.473958, 24.018177], [1.734701, 4.428499, 32.386042], [1.7753, 4.38304, 40.753907], [4.485533, 3.957237, 24.171118], [4.526132, 3.911778, 32.538983], [4.566731, 3.866319, 40.906848], [4.475383, 3.968602, 0.151119], [0.171428, 0.119661, 26.126592], [0.212027, 0.074202, 34.494457], [0.252626, 0.028743, 42.862322], [2.652939, 2.612322, 26.126962], [2.693538, 2.566863, 34.494827], [2.734137, 2.521404, 42.862692], [1.726849, 1.091725, 28.365196], [1.767448, 1.046266, 36.733061], [1.808047, 1.000807, 45.100926], [4.557497, 1.673729, 28.200055], [4.598096, 1.62827, 36.56792], [4.638695, 1.582811, 44.935785], [1.144402, 3.899082, 28.207807], [1.185001, 3.853623, 36.575672], [1.2256, 3.808164, 44.943537], [3.975049, 4.481086, 28.042667], [4.015648, 4.435627, 36.410532], [4.056247, 4.390168, 44.778397], [5.489871, 5.498609, 21.913405], [5.53047, 5.45315, 30.28127], [5.571069, 5.407691, 38.649135], [5.611668, 5.362232, 47.017], [3.048959, 2.960489, 30.280901], [3.089558, 2.91503, 38.648766], [3.130157, 2.869571, 47.016631], [5.65115, -0.011365, 24.019999], [5.691749, -0.056824, 32.387864], [5.732348, -0.102283, 40.755729], [2.83065, 2.809135, 24.019999], [2.871249, 2.763676, 32.387864], [2.911848, 2.718217, 40.755729], [2.8205, 2.8205, 0.0], [5.671449, -0.034095, 28.203931], [5.712048, -0.079554, 36.571796], [5.752647, -0.125013, 44.939661], [2.850949, 2.786405, 28.203931], [2.891548, 2.740946, 36.571796], [2.932147, 2.695487, 44.939661], [2.791737, 0.042306, 26.101281], [2.832336, -0.003153, 34.469146], [2.872935, -0.048612, 42.837011], [0.079272, 2.759339, 26.14087], [0.119871, 2.71388, 34.508735], [0.16047, 2.668421, 42.8766], [2.869562, -0.065037, 21.938717], [2.910161, 5.530504, 30.306582], [2.95076, 5.485045, 38.674447], [2.991359, 5.439586, 47.042312], [5.622626, 2.813472, 30.266993], [5.663225, 2.768013, 38.634858], [5.703824, 2.722554, 47.002723]]}, "structure_after_relaxing_A": {"symbols": ["O", "O", "O", "O", "O", "O", "O", "O", "O", "O", "O", "O", "O", "O", "O", "O", "O", "O", "O", "O", "O", "O", "O", "O", "O", "O", "O", "O", "O", "O", "O", "O", "O", "Hf", "Hf", "Hf", "Hf", "Hf", "Hf", "Hf", "Hf", "Hf", "Hf", "Hf", "Ca", "Ca", "Ca", "Ca", "Ca", "Ca", "Ca", "Ca", "Ca", "Ca", "Ca", "O", "O", "O", "O", "O", "O", "O", "O", "O", "O", "O", "O", "O", "O", "O", "O", "O", "O", "O", "O", "O", "O", "O", "O", "O", "O", "O", "O", "O", "O", "O", "O", "O", "O", "O", "O", "O", "O", "O", "Hf", "Hf", "Hf", "Sn", "Sn", "Sn", "Sn", "Sn", "Sn", "Sn", "Sn", "Sn", "Sn", "Pb", "Pb", "Pb", "Pb", "Pb", "Pb", "Pb", "Pb", "Pb", "Pb", "Pb", "Pb", "Pb"], "cell": [[5.641, 0.0, 0.0], [0.0, 5.641, 0.0], [0.131947, -0.147742, 49.123594]], "positions": [[1.2379, 1.580108, 48.872065], [1.128593, 1.690148, 7.54097], [1.131419, 1.68763, 15.498864], [3.949093, 1.130352, 8.40669], [3.941191, 1.12451, 16.376152], [1.859537, 4.399027, 48.910065], [1.691907, 4.510648, 7.54097], [1.688669, 4.509606, 15.524714], [4.512407, 3.950852, 8.40669], [4.511938, 3.953877, 16.390954], [0.510132, 0.191972, 1.992174], [0.578822, 0.209228, 9.967287], [0.5707, 0.237887, 17.934408], [2.280459, 3.004582, 2.002199], [2.241678, 3.029728, 9.967287], [2.252691, 3.002884, 17.935887], [1.12595, 1.677459, 4.411466], [1.128593, 1.690148, 12.393605], [1.031502, 1.792004, 20.330557], [3.919881, 1.096285, 3.555094], [3.949093, 1.130352, 11.527885], [3.950111, 1.159069, 19.51348], [1.687392, 4.500843, 4.402988], [1.691907, 4.510648, 12.393605], [1.708821, 4.551768, 20.186764], [4.536309, 3.915784, 3.564721], [4.512407, 3.950852, 11.527885], [4.477542, 3.99711, 19.539994], [5.054786, 5.427407, 5.982438], [5.062178, 5.431772, 13.954202], [3.401159, 2.604866, 5.980494], [3.399322, 2.611272, 13.954202], [3.287834, 2.848165, 21.971567], [0.02329, -0.013621, 0.005778], [5.641, 0.0, 7.97383], [5.635827, 0.009977, 15.942463], [2.8205, 2.8205, 7.97383], [2.82155, 2.817596, 15.944506], [5.620893, -0.00543, 3.995762], [5.641, 0.0, 11.960745], [5.653588, 0.017522, 19.90872], [2.830626, 2.812973, 3.990677], [2.8205, 2.8205, 11.960745], [2.787635, 2.802621, 19.929437], [2.837351, 5.393183, 1.948677], [2.877977, 5.387498, 9.967287], [2.870137, 5.373552, 17.951587], [5.600322, 2.576994, 1.955908], [5.583523, 2.566998, 9.967287], [5.579858, 2.596979, 17.975478], [2.752778, 0.250336, 5.970027], [2.763023, 0.253502, 13.954202], [0.060382, 3.069922, 5.971283], [0.057477, 3.074002, 13.954202], [5.64441, 3.036547, 22.042148], [1.156119, 1.708691, 23.709569], [1.216365, 1.615574, 32.236745], [1.25844, 1.578875, 40.609859], [3.974014, 1.153496, 24.213189], [4.007797, 1.098853, 32.389686], [4.054571, 1.063247, 40.773438], [3.963371, 1.175856, 0.322752], [1.672878, 4.458254, 23.848977], [1.734701, 4.428499, 32.386042], [1.785396, 4.39644, 40.738805], [4.518395, 3.959626, 24.24288], [4.526132, 3.911778, 32.538983], [4.571314, 3.872154, 40.904514], [4.464744, 3.986974, 0.358193], [0.264359, 0.050403, 26.136376], [0.212027, 0.074202, 34.494457], [0.278834, 0.002236, 42.862299], [2.578092, 2.686823, 26.119835], [2.693538, 2.566863, 34.494827], [2.717177, 2.564885, 42.864672], [1.736356, 1.089877, 28.378198], [1.767448, 1.046266, 36.733061], [1.788055, 1.041576, 45.110973], [4.540501, 1.654541, 28.154163], [4.598096, 1.62827, 36.56792], [4.64286, 1.597153, 44.852326], [1.145712, 3.898195, 28.271146], [1.185001, 3.853623, 36.575672], [1.26206, 3.85327, 45.007317], [3.994761, 4.465249, 28.034723], [4.015648, 4.435627, 36.410532], [4.061776, 4.399574, 44.771367], [5.333365, 5.439744, 21.984509], [5.518099, 5.47322, 30.283468], [5.571069, 5.407691, 38.649135], [5.520235, 5.484803, 47.015648], [3.065432, 2.941122, 30.281121], [3.089558, 2.91503, 38.648766], [3.227742, 2.773832, 47.03641], [5.642278, 0.026875, 24.029668], [5.691749, -0.056824, 32.387864], [5.736761, -0.095894, 40.757467], [2.857446, 2.823476, 24.011115], [2.871249, 2.763676, 32.387864], [2.914245, 2.726408, 40.758376], [2.790216, 2.815357, 0.013381], [5.683713, -0.031865, 28.207261], [5.712048, -0.079554, 36.571796], [5.746375, -0.110938, 44.942373], [2.845056, 2.787056, 28.201648], [2.891548, 2.740946, 36.571796], [2.947759, 2.709983, 44.946159], [2.804978, 0.025125, 26.138913], [2.832336, -0.003153, 34.469146], [2.873568, -0.041447, 42.836718], [0.063741, 2.811175, 26.146984], [0.119871, 2.71388, 34.508735], [0.170555, 2.692758, 42.870645], [2.824518, 0.073211, 21.997629], [2.912747, 5.534194, 30.313655], [2.95076, 5.485045, 38.674447], [2.980507, 5.484693, 47.02081], [5.617135, 2.806122, 30.270223], [5.663225, 2.768013, 38.634858], [5.731924, 2.683055, 46.977097]]}}, "run_times": ["r²SCAN relaxation of a strained layer in the DFT code, 4 runs (20 atoms): 33 to 124 s each on 16 vCPUs (AMD EPYC, Intel Xeon).", "r²SCAN bands and permittivity of a strained layer in the DFT code, 2 runs (20 atoms): 68 to 261 s each on 16 vCPUs (AMD EPYC, Intel Xeon).", "r²SCAN, HSE06, dielectric-dependent hybrid and spin–orbit levels of a strained layer in the DFT code, 2 runs (20 atoms): 170 to 570 s each on 16 vCPUs (AMD EPYC, Intel Xeon).", "r²SCAN relaxation of the superlattice (120 atoms): 656 s on 16 vCPUs (Intel Xeon)."]}